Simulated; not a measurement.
{"property": "adsorption energy", "adsorbate": "Hf(NEtMe)4", "adsorbate_name": "tetrakis(ethylmethylamido)hafnium", "adsorbate_formula": "C12H32HfN4", "surface": "bare NiSi(010), in the setting Pnma, whose b is the shortest axis", "series": ["Adsorption of compounds of Hf on bare NiSi(010), in the setting Pnma, whose b is the shortest axis, changing the ligands", "Adsorption of Hf(NEtMe)4 on bare silicides and aluminides, changing the compound"], "definition": "The energy of the slab with one adsorbate, less those of the relaxed clean slab and the free adsorbate, so that a negative one means binding. It has no zero-point, thermal or spin–orbit term.", "method": "Plane-wave PAW DFT, with a dipole correction and Gaussian smearing of 0.2 eV, extrapolated to none. r²SCAN+rVV10 relaxed the slabs at a cutoff of 570 eV with a shifted 2×2 mesh. rev-vdW-DF2 and vdW-DF2 each relaxed the lowest structure and its references again, with no search of its own (so a looser form may be lower in it) and with the slab scaled to its own lattice, at 510 eV (570 for vdW-DF2). The free adsorbate is in a box, at Γ with 0.01 eV of smearing, relaxed from a conformer that the learned potential OrbMol chose. The DFT code's cutoffs are the middle of a smooth edge, and its single points have its search for lower electronic states. The slab's runs have no spin.", "slab": "The slab was cut from the bulk crystal, with 5 atomic layers. The lowest 2 are held at the bulk's places. Its pattern was then repeated in a wider cell. Its cell has 80 Ni and 80 Si, and one adsorbate on one side, which is 0.44 per nm².", "search": "The learned potential PET-MAD with D3 and another learned potential proposed poses from 240 starts and 48 further moves. DFT took a few steps in 11 trials, and went on to relax 3. The search was for the whole molecule, and didn't look for its reactions, whose products may lie much lower. DFT also started from the structure that was found for Zr(NEtMe)4 on the same slab, with its metal replaced. Starts were put in contact, so a barrier may lie between the gas and a structure here.", "known_errors": "This sort of face wasn't checked against measurements. On others r²SCAN+rVV10 mostly bound small adsorbates too strongly, with mean errors of 23% for atoms, radicals and CO on bare metals, 31% for other molecules there and 41% on bare conducting compounds. Against the RPA on its own structures, on Cu, Ru, Mo and TiN, r²SCAN+rVV10 bound molecules more strongly by 0.42 eV on average (44%, in 38 cases), and atoms and radicals by 0.45 eV (12%, in 17). rev-vdW-DF2 did so by 21% and 13%. In 70 random cases, two searches that were at least as thorough as this one differed by over 0.05 eV in five (by up to 1.2 eV, or about 50%), and in a sixth only one of them found a minimum with the molecule whole. So a lower structure is missed in a few per cent or more. In 25 cases, 1.3 to 2 times the area moved the energy by 0.02 eV on average (1%), and 0.19 at most. On ten metallic faces two more held layers moved CO's and O's energies by 0.06 eV on average (2%), and by 0.13 at most.", "notes": ["This five-layer slab takes a (1×2) distortion of up to 0.5 Å, which is calculated and not a measured one, and an adsorbate can change it.", "The energies here count from a higher, metastable form."], "adsorption_energy_eV": {"r²SCAN+rVV10": -3.43, "rev-vdW-DF2": -2.91, "vdW-DF2": -1.54}, "agreement": "The 3 functionals agree on the sign. They span 1.89 eV, or 55% of r²SCAN+rVV10's value.", "log10_of_the_desorption_rate_per_s": {"about": "Only an estimate, which takes the binding energy for the barrier. Its prefactor of 1e16 per second is assumed, and could be off by two or three powers of ten. Each 0.1 eV of error in the energy is about another, and r²SCAN+rVV10 mostly binds too strongly, so the true rate is probably higher, and may lie outside the range. A reaction may come first.", "150 °C": {"r²SCAN+rVV10": -25, "range_over_the_functionals": [-25, -2]}, "300 °C": {"r²SCAN+rVV10": -14, "range_over_the_functionals": [-14, 2]}}, "in_r²SCAN+rVV10": {"geometry": {"about": "A bond here is a distance within 0.4 Å of the sum of two covalent radii, or 0.3 Å with H.", "binding": "2 of its N are each bonded to 1 Si of the surface; its Hf is bonded to 1 Ni and 1 Si of the surface.", "bonds_to_the_surface": {"adsorbate N (which had bonds to 2 C and 1 Hf) to surface Si": {"ang": [1.85, 1.88], "bond_index_ICOBI": [0.7, 0.68]}, "adsorbate Hf (which had bonds to 4 N) to surface Ni": {"ang": [3.05], "bond_index_ICOBI": [0.17]}, "adsorbate Hf (which had bonds to 4 N) to surface Si": {"ang": [3.02], "bond_index_ICOBI": [0.34]}}, "height_of_its_lowest_N_over_the_outermost_Ni_and_Si_ang": 1.99, "its_most_changed_bonds_free_and_adsorbed_ang": {"Hf–N": [[2.047, 2.405], [2.05, 2.405], [2.032, 2.047], [2.038, 2.044]], "C–N": [[1.45, 1.515], [1.452, 1.497], [1.451, 1.485], [1.451, 1.474]], "C–H": [[1.1, 1.087], [1.103, 1.092], [1.103, 1.093], [1.096, 1.087]]}, "largest_move_in_the_slab_but_for_H_ang": {"Si": 0.21}, "shortest_distance_to_its_periodic_images_ang": 6.77}, "parts_of_the_energy_eV": {"straining_the_slab": 0.3, "straining_the_adsorbate": 3.71, "joining_the_two_in_those_shapes": -7.44}, "rVV10's_term_within_the_whole_eV": -1.35, "bader_charges_e": {"net_on_the_adsorbate's_atoms": -0.36, "at_its_closest_bonds_before_and_after": {"surface Ni": [-0.53, -0.65], "adsorbate N (which had bonds to 2 C and 1 Hf)": [-1.27, -1.49], "adsorbate Hf (which had bonds to 4 N)": [2.41, 2.31], "surface Si": [0.27, 0.85]}}, "dipole_of_the_free_adsorbate_debye": 0.35, "work_function_clean_and_covered_eV": [4.8, 3.7], "d_band_centre_of_the_clean_site_from_the_fermi_level_eV": {"Ni": -1.97}, "other_relaxed_structures": [{"binding": "2 of its N are each bonded to 1 Si of the surface; 1 of its N is bonded to 1 Ni of the surface.", "closest_bonds": ["adsorbate N (which had bonds to 2 C and 1 Hf) to surface Si, 1.93 Å", "adsorbate N (which had bonds to 2 C and 1 Hf) to surface Si, 1.93 Å"], "energy_from_the_same_zero_eV": -3.12}, {"binding": "1 of its N is bonded to 1 Si of the surface; 1 of its N is bonded to 1 Ni of the surface; its Hf is bonded to 1 Ni of the surface.", "closest_bonds": ["adsorbate N (which had bonds to 2 C and 1 Hf) to surface Si, 1.90 Å", "adsorbate N (which had bonds to 2 C and 1 Hf) to surface Ni, 2.11 Å"], "energy_from_the_same_zero_eV": -2.89}], "structure": {"about": "In Å, from the slab's nearest atom, with z along the outward normal.", "cell_ang": [[15.057, 0.0, 0.0], [-1.294, 15.001, 0.0], [0.0, 0.0, 31.0]], "adsorbate": ["Hf 1.29 1.97 2.08", "C 0.42 3.06 6.11", "C 0.03 2.20 4.91", "N 0.24 2.84 3.60", "C -0.65 3.99 3.49", "H 1.43 3.45 6.01", "H -0.26 3.90 6.24", "H 0.37 2.46 7.02", "H -1.04 1.94 5.00", "H 0.58 1.26 4.94", "H -0.63 4.42 2.49", "H -1.69 3.70 3.70", "H -0.38 4.78 4.20", "C 2.91 -1.62 3.93", "C 3.07 -0.50 2.90", "N 2.48 0.79 3.26", "C 2.98 1.21 4.57", "H 1.87 -1.73 4.25", "H 3.53 -1.45 4.81", "H 3.23 -2.56 3.47", "H 4.14 -0.36 2.70", "H 2.63 -0.82 1.95", "H 2.59 0.58 5.38", "H 2.68 2.24 4.79", "H 4.07 1.16 4.60", "C -1.39 -1.87 2.66", "C -0.23 -0.88 2.64", "N -0.44 0.32 1.77", "C -1.71 0.96 2.14", "H -1.69 -2.14 1.64", "H -2.27 -1.49 3.17", "H -1.07 -2.78 3.16", "H -0.02 -0.53 3.65", "H 0.66 -1.39 2.27", "H -1.83 1.91 1.61", "H -1.72 1.16 3.21", "H -2.57 0.32 1.90", "C 5.04 2.73 2.63", "C 3.98 3.80 2.73", "N 2.83 3.79 1.75", "C 2.13 5.06 2.08", "H 5.58 2.68 3.58", "H 5.78 2.96 1.85", "H 4.63 1.75 2.42", "H 4.46 4.79 2.64", "H 3.52 3.78 3.72", "H 2.79 5.91 1.92", "H 1.81 5.04 3.13", "H 1.25 5.19 1.45"], "nearest_atoms_of_the_slab": ["Si 0.00 0.00 0.00", "Si 3.41 3.72 -0.03", "Ni -0.17 5.83 -0.22", "Ni 5.67 3.95 -0.25", "Ni -1.20 -3.52 -0.23", "Ni 2.21 0.26 -0.27", "Si -3.75 -0.07 -0.34", "Ni -3.58 2.14 -0.27", "Si -0.20 3.55 -0.01", "Si 3.19 7.44 -0.22", "Ni 1.06 -2.16 -0.33", "Ni 4.45 1.57 -0.37", "Si 4.35 -0.74 -0.34", "Si 7.81 2.98 -0.29", "Si -3.39 -3.85 -0.22", "Ni 1.59 4.10 -1.57", "Ni -2.44 4.48 -0.28", "Si 1.48 6.37 -1.64", "Si -1.87 2.68 -1.63", "Si -0.83 -1.79 -1.61", "Si 3.40 -3.33 -0.24", "Si 6.84 0.40 -0.24", "Ni 0.98 8.22 -0.31", "Ni -1.82 0.36 -1.55", "Ni -3.12 -1.94 -1.58", "Ni 3.75 5.57 -1.50", "Ni 0.31 1.80 -1.54", "Si 5.74 2.56 -1.92"]}}, "as_the_other_functionals_relaxed_it": {"rev-vdW-DF2": {"lattice_longer_by_percent": 0.9, "binding": "Its Hf is bonded to 1 Ni and 1 Si of the surface; 2 of its N are each bonded to 1 Si of the surface.", "bond_from_its_Hf_to_Ni_ang": 3.03}, "vdW-DF2": {"lattice_longer_by_percent": 4.0, "bond_from_its_N_to_Si_ang": 1.93, "clean_slab's_largest_move_from_r²SCAN+rVV10's_scaled_one_ang": 0.5}}, "orbital_levels_from_the_vacuum_eV": {"about": "An empty level within 1.2 eV of the vacuum is left out.", "r²SCAN+rVV10": {"free_adsorbate": {"highest_filled": -4.68}}}, "runs_below": "They are those on the slab with its adsorbate, and any that ran out of memory. The references' had like inputs, and are left out with their warnings. The first steps were stopped after six on purpose, which the DFT code can call a failure.", "run_times": ["relaxations with a learned potential, and not DFT (209 atoms): 87 s on one shared H100.", "search for poses with the learned potential PET-MAD-S 1.6.0 and D3 (209 atoms): 5,014 s on 16 vCPUs (Intel Xeon).", "r²SCAN+rVV10 first steps from several poses in the DFT code, 3 runs (209 atoms): 1,871 to 3,577 s each on 16 vCPUs (AMD EPYC, Intel Xeon).", "r²SCAN+rVV10 relaxation, 3 runs (209 atoms): 720 to 2,681 s each on 16 vCPUs (AMD EPYC, Intel Xeon).", "run in the DFT code that needed more memory: 676 s on 16 vCPUs (AMD EPYC).", "r²SCAN+rVV10 single point (209 atoms): 697 s on 32 vCPUs (Intel Xeon).", "r²SCAN+rVV10 single point, 2 runs (209 atoms): 504 to 1,524 s each on 16 vCPUs (AMD EPYC, Intel Xeon).", "rev-vdW-DF2 relaxation (209 atoms): 757 s on 16 vCPUs (AMD EPYC).", "rev-vdW-DF2 single point (209 atoms): 118 s on 16 vCPUs (AMD EPYC).", "vdW-DF2 relaxation (209 atoms): 1,065 s on 16 vCPUs (AMD EPYC).", "vdW-DF2 single point (209 atoms): 319 s on 16 vCPUs (Intel Xeon)."]}